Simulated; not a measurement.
{"step": "CCHCHCHCCC* → CCHCHCHC* + C2*", "face": "RuAl(110)", "about": "Part of a network of reactions for the thermal atomic layer deposition of RuAl on itself. The slab was cut from the crystal at rev-vdW-DF2's lattice (a = 2.993 Å), and is 6.3 Å thick, with its lowest 50% of atoms held and Al and Ru outermost. In rev-vdW-DF2 its surface energy is 42% above that of the lowest face that was tried, (100), at chemical potentials midway between those of the film's equilibria with its two neighbouring solids. In rev-vdW-DF2's tests of this slab with Cl, CO and an adatom, a finer k-mesh than the energies' moved an energy of adsorption by up to 0.007 eV (0.4%), a wider cell (where the site was the same) by 0.01 eV (0.6%), and more held layers by 0.05 eV (2.7%), where the percentages are of those energies' mean size. The clean slab has no moment in rev-vdW-DF2, but r²SCAN+rVV10 has a magnetic state that is 1 meV an atom lower, which isn't used.", "method": "Plane-wave PAW DFT in our DFT code. rev-vdW-DF2 made the structures and vibrations, from starts that learned potentials proposed, and r²SCAN+rVV10, optB88-vdW and RPBE are single points on those structures. optB88-vdW is close kin to rev-vdW-DF2, so their agreement shows little, and RPBE has no dispersion, so it binds large fragments too weakly. A star marks what is adsorbed. Each fragment is alone in its cell on a clean face, where a film that grows is crowded and rough. Energies are electronic, with no zero-point energy unless they say so. The slab is Al32Ru32, with its lowest 32 atoms held, in a cell of 1.01 nm² by 25 Å, with a dipole correction. Its k-mesh is 2×2 shifted for structures and 3×3 for energies, which are extrapolated from a Gaussian smearing of 0.2 eV. Each energy had a search for lower electronic states. rev-vdW-DF2's also tested for a magnet, and the other methods have spin only where it found one. Wavenumbers are with the slab held still, so by the reduced mass the stretch of a bond to one of its atoms is too low, by up to about half where that atom is much the lighter. Reactants and products are each at their lowest found, and apart, from runs that aren't among those timed here. Atoms count as bonded within 1.22 times the sum of their covalent radii plus 0.1 Å, and hollows of different stacking aren't told apart.", "search": "The learned potential PET-MAD began 18 scans and 40 guesses with the bonds half made, and refined the lowest, which it also tried at 24 other places. Another learned potential climbed from 32 copies of the lowest tops. DFT tried 1 of the lowest paths, and a lower one may exist. Moves between sites and conformers are taken to be faster than the step. One calculator jumped between all these structures, which is the likely cause of any warning on its trajectory's energy.", "known_errors": ["Against 15 barriers of small molecules on Ru, Rh, Ir and NiAl, derived from measurements (three are those of functionals that match molecular beams, one of them RPBE), the mean absolute error was 0.41 eV (46% of the mean size) in rev-vdW-DF2, 0.50 (55%) in r²SCAN+rVV10, 0.35 (39%) in optB88-vdW and 0.16 (18%) in RPBE. On average rev-vdW-DF2 put the 7 from the gas 0.56 eV (77%) too low, the 5 splittings on the surface 0.29 eV (31%) too low and the 3 recombinations 0.28 eV (22%) too high. In rev-vdW-DF2, 29 differences between them of over 0.2 eV (0.87 on average) were 58% off, and 86% had the right sign. So rev-vdW-DF2 missed our pass mark (0.2 eV and 25%, with differences under 50% off and 85% right in sign). RPBE met it. Trends between faces are barely tested. No measured case had a halogen, a precursor or a large ligand, or was on Mo or a silicide.", "A random 162 steps were searched again on PET-MAD alone, about three times as hard and from another seed. In rev-vdW-DF2 its top was over 0.1 eV lower (about 14% of a typical barrier) in 24, and that much higher in 11. Only 10 of the lower ones were converged saddles that lead to the products, and those were at most 0.5 eV lower.", "As a test of the program alone, VASP made r²SCAN+rVV10 single points on the same structures for 1099 steps of smaller fragments without spin. Its barriers differed from our DFT code's by a mean 0.004 eV (0.6% of their mean size), and by at most 0.03."], "outcome": "The top is a saddle that was converged on DFT's forces, with a negative curvature along its mode. DFT relaxations from its two sides gave the structures before and after it. Those could stop at 0.05 eV/Å, so either may be a shelf and no true minimum.", "top_above_the_reactants_eV": {"rev-vdW-DF2": 0.66, "r²SCAN+rVV10": 0.67, "optB88-vdW": 0.71, "RPBE": 0.73, "range": "0.07 eV, 10% of their mean size (0.05 eV without RPBE)"}, "reaction_energy_eV": {"rev-vdW-DF2": -0.27, "r²SCAN+rVV10": -0.36, "optB88-vdW": -0.27, "RPBE": -0.12, "range": "0.24 eV, 94% of their mean size (0.09 eV without RPBE)", "signs": "agree"}, "rates": {"about": "By transition-state theory, at kT/h over the highest in free energy of the top and the two sides, with no tunnelling, diffusion or count of equivalent paths. Where two fragments meet, a constant is per site, and is to be multiplied by both coverages. The adsorbate's atoms vibrate harmonically on a rigid slab, with imaginary modes and those under 50 cm⁻¹ raised to that, which understates the entropy of what is loosely bound.", "°C": [200, 300, 400], "forward": {"rev-vdW-DF2_zero_point_change_to_the_top_eV": -0.06, "rev-vdW-DF2_prefactor_over_the_top_at_300_°C_per_s": "6.9e+12", "log10_rate_constant_per_s": {"rev-vdW-DF2": [6.4, 7.5, 8.4], "r²SCAN+rVV10": [6.3, 7.5, 8.3], "optB88-vdW": [5.9, 7.1, 8.0], "RPBE": [5.7, 6.9, 7.9], "range": [0.7, 0.6, 0.5], "range_without_RPBE": [0.5, 0.4, 0.4]}}, "backward": {"rev-vdW-DF2_zero_point_change_to_the_top_eV": -0.03, "rev-vdW-DF2_prefactor_over_the_top_at_300_°C_per_s": "8.2e+12", "log10_rate_constant_per_s": {"rev-vdW-DF2": [3.2, 4.9, 6.1], "r²SCAN+rVV10": [2.2, 4.1, 5.4], "optB88-vdW": [2.8, 4.6, 5.8], "RPBE": [4.0, 5.6, 6.7], "range": [1.8, 1.5, 1.3], "range_without_RPBE": [1.0, 0.8, 0.7]}}}, "in_rev-vdW-DF2": {"apart": {"CCHCHCHCCC*": "C to 2 Al and 2 Ru; C to 1 Al and 1 Ru; C to 1 Ru; C to 1 Al and 2 Ru", "CCHCHCHC*": "C to 1 Al and 2 Ru (×2)", "C2*": "C to 1 Al and 2 Ru (×2)"}, "along_the_path": {"before": {"eV_against_the_top_on_the_structures_mesh": -0.68, "parting_C2–C3_Å": 1.4, "bonded": "C to 2 Al and 2 Ru; C to 1 Al and 1 Ru; C to 1 Ru; C to 1 Al and 2 Ru"}, "top": {"eV_against_the_top_on_the_structures_mesh": 0.0, "parting_C2–C3_Å": 1.9, "bonded": "C to 2 Al and 1 Ru (×2); C to 2 Ru; C to 1 Al and 2 Ru"}, "after": {"eV_against_the_top_on_the_structures_mesh": -0.65, "parting_C2–C3_Å": 2.74, "bonded": "C to 2 Al and 1 Ru (×2); C to 1 Al and 2 Ru (×2)"}}, "at_the_top": {"bonds_to_the_slab_Å": {"C1–Ru(s)": [1.96], "C1–Al(s)": [2.13, 2.22], "C2–Ru(s)": [1.99], "C2–Al(s)": [2.23, 2.27], "C3–Ru(s)": [2.01, 2.1], "C10–Ru(s)": [1.99, 2.0], "C10–Al(s)": [2.31]}, "own_bonds_Å": {"C1–C2": 1.32, "C2–C3": 1.9, "C3–C4": 1.4, "C4–C6": 1.4, "C6–C8": 1.4, "C8–C10": 1.4}, "bader_charge_e": -2.35, "bader_charges_e": {"C1": -0.76, "C2": -0.62, "C3": -0.4, "C4": 0.01, "C6": -0.01, "C8": -0.02, "C10": -0.67}, "work_function_eV": {"clean": 4.91, "with_it": 4.62}, "d_band_centre_of_the_bonded_atoms_when_clean_eV": -0.83, "largest_move_of_a_slab_atom_Å": 0.22, "wavenumbers_cm-1": "405i 68 153 201 280 325 345 372 420 435 458 483 532 537 581 705 814 827 937 1003 1147 1184 1236 1317 1425 1450 1457 3030 3052 3071", "structure_Å": "C1 0.00 0.00 1.34; C2 1.05 -0.79 1.41; C3 1.19 -2.69 1.53; C4 1.26 -2.99 2.89; H5 1.69 -2.25 3.58; C6 0.80 -4.20 3.44; H7 0.93 -4.32 4.52; C8 0.20 -5.26 2.75; H9 -0.12 -6.13 3.33; C10 -0.01 -5.24 1.37; Al(s) 1.51 0.94 0.01; Al(s) -0.45 -1.54 -0.07; Ru(s) -1.17 0.96 0.10; Ru(s) 2.34 -1.62 0.13; Ru(s) 0.55 -3.88 0.04; Al(s) 1.48 -6.39 0.02; Ru(s) -1.11 -6.30 0.08"}}, "run_times": ["a search for a fragment's poses with the learned potential PET-MAD (74 atoms): 575 s on 16 vCPUs (AMD EPYC).", "a search for a step's saddles with the learned potential PET-MAD (74 atoms): 668 s on 16 vCPUs (Intel Xeon).", "rev-vdW-DF2 search for a saddle and its ends in our DFT code, with the learned potential PET-MAD choosing the steps (74 atoms): 520 s on 16 vCPUs (Intel Xeon).", "rev-vdW-DF2 relaxation of a slab in our DFT code (64 atoms): 22 s on 16 vCPUs (AMD EPYC).", "rev-vdW-DF2 single point on a slab in our DFT code, with a search for lower electronic states, 3 runs (64 to 74 atoms): 15 to 615 s each on 16 vCPUs (AMD EPYC, Intel Xeon).", "r²SCAN+rVV10 single point on a slab in our DFT code, with a search for lower electronic states, 2 runs (64 to 74 atoms): 123 to 202 s each on 16 vCPUs (AMD EPYC, Intel Xeon).", "optB88-vdW single point on a slab in our DFT code, with a search for lower electronic states, 2 runs (64 to 74 atoms): 29 s each on 16 vCPUs (AMD EPYC).", "RPBE single point on a slab in our DFT code, with a search for lower electronic states, 2 runs (64 to 74 atoms): 24 to 103 s each on 16 vCPUs (AMD EPYC, Intel Xeon).", "searches for saddles and their ends with a learned potential, and not DFT (74 atoms): 23 s on one shared H100.", "rev-vdW-DF2 force constants of an adsorbate by finite differences in our DFT code, 2 runs (74 atoms): 410 to 455 s each on 16 vCPUs (Intel Xeon)."]}